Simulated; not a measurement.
{"formula": "Y3Co2Sn7", "space_group": "Cmmm", "property": "plasma frequency and Fermi velocity", "method": {"name": "r²SCAN", "program": "The DFT code and BoltzTraP2 26.3.1", "known_error": "In our tests on 28 metals, its plasma frequencies missed the measured ones by 13% in the median and were mostly too high, most of all in the magnets Fe and FeSn, at 1.7 and 2.6 times the measured."}, "notes": ["BoltzTraP2 interpolated the bands from 371 irreducible k-points. The sums over the Fermi surface are at 300 K, without spin–orbit coupling. The plasma frequency is Drude's, unscreened. All electrons are taken to have one mean free path λ, which isn't calculated. Correlations that make electrons heavier are left out.", "The remaining notes are on the crystal's structure and ground state.", "r²SCAN puts the magnetic metals Cr, Fe and Co too low in energy beside many of their compounds, so one that has been made can seem unstable, most of all where that element is among its competing phases."], "values": {"plasma_frequency_eV": 3.37, "rms_fermi_velocity_1e5_m_per_s": 4.32, "resistivity_times_mean_free_path_1e-16_ohm_m2": 19.8, "lowest_plasma_frequency_eV": 2.08, "highest_plasma_frequency_eV": 3.99, "resistivity_times_mean_free_path_along_best_axis_1e-16_ohm_m2": 14.3, "resistivity_times_mean_free_path_along_worst_axis_1e-16_ohm_m2": 47.5}, "structure": {"cell": {"a": 4.545, "b": 27.072, "c": 4.476}, "sites": [["Y", "2a", 0, 0, 0], ["Y", "4j", 0, 0.3153, 0.5], ["Co", "4i", 0, 0.1282, 0], ["Sn", "2c", 0.5, 0, 0.5], ["Sn", "4i", 0, 0.2178, 0], ["Sn", "4i", 0, 0.4085, 0], ["Sn", "4j", 0, 0.09, 0.5]], "relaxed_in": "r²SCAN", "starting_structure": "a calculated one from the Alexandria database"}, "ground_state": {"method": "r²SCAN", "program": "dft", "energy_above_hull_meV_per_atom": 66, "magnetic_order": "none"}, "notes_on_the_results": {"notes": ["The plasma frequency is 3.99 eV along a, 3.71 along c and 2.08 along b, with a root mean square of 3.37. On their own k-mesh, these sums have 0.53 states per eV and atom at the Fermi level.", "The resistivity times λ is 14.3 × 10⁻¹⁶ Ω m² along a, 16.6 along c and 47.5 along b, with a harmonic mean of 19.8."]}, "run_times": {"this_property": ["r²SCAN single point with band energies, 5 runs (12 atoms, 144 k-points): from 12 s (bands at 65 k-points) to 35 s (bands at 320 k-points) on 16 vCPUs, summing to 2.1 min.", "BoltzTraP2, band interpolation and Boltzmann transport, 3 runs (12 atoms): from 3 s (5 bands, 65 irreducible k-points) to 3 s (6 bands, 371 irreducible k-points) on 4 vCPUs (AMD EPYC), summing to 9 s.", "Together these used 34 vCPU-minutes."]}}